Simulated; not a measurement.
{"formula": "Sr2Pt3Zn4Ga", "space_group": "P-4m2", "property": "Bader charges", "method": {"name": "r²SCAN, with Bader's analysis of the density", "program": "our DFT code", "known_error": "In our tests on over 100 crystals, our DFT code's and VASP's mean charges of an element differed by 0.01 e in the median, and by about 0.3 e at most, in perchlorates, where our DFT code's match a calculation with all the electrons."}, "notes": ["Sites are numbered by element in the order of the structure's list, and are given only where an element's atoms differ by 0.05 e or more.", "A Bader charge is not an oxidation state: in a salt it's usually smaller, and in an alloy it also counts how the atoms share the space.", "Our own script averages the atoms' charges, and gives any maximum of the density on a bond between two like atoms of a non-metal or metalloid to those atoms.", "Electrons between the atoms, as in an electride, count as an atom's unless the density has a maximum there.", "The values leave out spin–orbit coupling."], "values": {"mean_charges_e": {"Sr": 1.42, "Pt": -1.25, "Zn": 0.23, "Ga": -0.01}, "charges_of_unlike_sites_e": {"Pt1": -1.11, "Pt2": -1.32, "Zn1": 0.38, "Zn2": 0.38, "Zn3": 0.09}, "mean_basin_volumes_Å3": {"Sr": 18.1, "Pt": 26.9, "Zn": 15.1, "Ga": 18.8}}, "structure": {"cell": {"a": 4.239, "c": 10.916}, "sites": [["Sr", "2g", 0, 0.5, 0.252], ["Pt", "1a", 0, 0, 0], ["Pt", "2g", 0, 0.5, 0.6327], ["Zn", "1c", 0.5, 0.5, 0.5], ["Zn", "1d", 0, 0, 0.5], ["Zn", "2g", 0, 0.5, 0.8658], ["Ga", "1b", 0.5, 0.5, 0]], "relaxed_in": "r²SCAN", "starting_structure": "a calculated one from the Alexandria database"}, "ground_state": {"method": "r²SCAN", "program": "our DFT code", "energy_above_hull_meV_per_atom": 61, "magnetic_order": "none"}, "run_times": {"this_property": ["Our DFT code, r²SCAN single point with Bader charges (10 atoms, 432 k-points): 54 s on 4 vCPUs (AMD EPYC)."]}}